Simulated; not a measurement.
{"formula": "Pr3Ga3Ge2O10S3", "space_group": "P-62c", "property": "cell", "units": {"volume": "Å³ per atom", "a": "Å", "c": "Å"}, "notes": ["A calculated cell leaves out zero-point and thermal expansion, unless its method names them.", "The starting structure is from Yan et al., Dalton Transactions, 2025, doi:10.1039/d5dt01100k, with one misprinted coordinate corrected.", "Our PAW files hold the 4f electrons of Pr in the core, as those of a trivalent ion, so its 4f moments and levels are left out unless a method treats that shell by name.", "A method without structure_from relaxed the crystal itself. Its time sums all of its runs on this crystal, with any search of magnetic orders. A method with structure_from starts from that ground state, whose runs its time leaves out, and so does one with relaxed_again_from, which then relaxes the crystal by its own method. Runs on elements and free atoms, which many crystals share, are mostly left out too. Machines differ, so like runs' times can differ severalfold. K-points are counted before symmetry."], "calculated": {"the local density approximation": [{"method": "LDA", "program": "our DFT code", "values": {"volume": 14.91, "a": 9.947, "c": 7.308}, "vCPU_hours": 1.3, "longest_run": "Our DFT code, LDA relaxation (42 atoms, 36 k-points, 7 steps): 1.9 min on 16 vCPUs (Intel Xeon)"}], "GGAs": [{"method": "AM05", "program": "VASP 6.6.1", "values": {"volume": 15.47, "a": 10.086, "c": 7.376}}, {"method": "BLYP", "program": "our DFT code", "values": {"volume": 16.71, "a": 10.357, "c": 7.554}, "vCPU_hours": 1.2, "longest_run": "Our DFT code, BLYP relaxation (42 atoms, 3×3×3 k-mesh, 10 steps): 2.1 min on 16 vCPUs (Intel Xeon)"}, {"method": "PBE", "program": "VASP 6.6.1", "values": {"volume": 16.02, "a": 10.208, "c": 7.456}}, {"method": "PBE", "program": "our DFT code", "values": {"volume": 16.07, "a": 10.216, "c": 7.466}, "vCPU_hours": 1.2, "longest_run": "Our DFT code, PBE relaxation (42 atoms, 3×3×3 k-mesh, 8 steps): 1.9 min on 16 vCPUs (Intel Xeon)"}, {"method": "PBEsol", "program": "our DFT code", "values": {"volume": 15.39, "a": 10.06, "c": 7.374}, "vCPU_hours": 0.86, "longest_run": "Our DFT code, PBEsol single point (42 atoms, 3×3×3 k-mesh, spin-polarised): 82 s on 4 vCPUs (AMD EPYC)"}, {"method": "PBEsol", "program": "VASP 6.6.1", "values": {"volume": 15.35, "a": 10.054, "c": 7.363}}, {"method": "revPBE", "program": "our DFT code", "values": {"volume": 16.47, "a": 10.309, "c": 7.516}, "vCPU_hours": 1.0, "longest_run": "Our DFT code, revPBE single point (42 atoms, 3×3×3 k-mesh, spin-polarised): 99 s on 4 vCPUs (AMD EPYC)"}, {"method": "RPBE", "program": "our DFT code", "values": {"volume": 16.62, "a": 10.342, "c": 7.536}, "vCPU_hours": 0.93, "longest_run": "Our DFT code, RPBE single point (42 atoms, 3×3×3 k-mesh, spin-polarised): 1.7 min on 4 vCPUs (AMD EPYC)"}], "GGAs with dispersion forces": [{"method": "BEEF-vdW", "program": "VASP 6.6.1", "values": {"volume": 16.18, "a": 10.244, "c": 7.479}}, {"method": "optB86b-vdW", "program": "VASP 6.6.1", "values": {"volume": 15.59, "a": 10.106, "c": 7.404}}, {"method": "optB88-vdW", "program": "VASP 6.6.1", "values": {"volume": 15.79, "a": 10.151, "c": 7.432}}, {"method": "PBE+D3", "program": "our DFT code", "values": {"volume": 15.65, "a": 10.122, "c": 7.407}, "vCPU_hours": 1.1, "longest_run": "Our DFT code, PBE+D3 single point (42 atoms, 3×3×3 k-mesh, spin-polarised): 97 s on 4 vCPUs (AMD EPYC)"}, {"method": "rev-vdW-DF2", "program": "VASP 6.6.1", "values": {"volume": 15.64, "a": 10.118, "c": 7.411}}, {"method": "revPBE+D3", "program": "our DFT code", "values": {"volume": 15.63, "a": 10.123, "c": 7.397}, "vCPU_hours": 1.1, "longest_run": "Our DFT code, revPBE+D3 relaxation (42 atoms, 3×3×3 k-mesh, 8 steps): 2.2 min on 16 vCPUs (Intel Xeon)"}, {"method": "rVV10", "program": "VASP 6.6.1", "values": {"volume": 16.08, "a": 10.214, "c": 7.476}}, {"method": "vdW-DF-cx", "program": "VASP 6.6.1", "values": {"volume": 15.41, "a": 10.065, "c": 7.377}}, {"method": "vdW-DF2", "program": "VASP 6.6.1", "values": {"volume": 16.87, "a": 10.389, "c": 7.583}}, {"method": "vdW-DF3-opt2", "program": "VASP 6.6.1", "values": {"volume": 15.56, "a": 10.099, "c": 7.4}}], "meta-GGAs": [{"method": "LAK", "program": "VASP 6.6.1", "values": {"volume": 16.04, "a": 10.194, "c": 7.484}}, {"method": "MS2", "program": "VASP 6.6.1", "values": {"volume": 15.49, "a": 10.089, "c": 7.381}}, {"method": "revTPSS", "program": "VASP 6.6.1", "values": {"volume": 15.67, "a": 10.123, "c": 7.419}}, {"method": "r²SCAN", "program": "our DFT code", "values": {"volume": 15.6, "a": 10.102, "c": 7.416}, "vCPU_hours": 0.52, "longest_run": "Our DFT code, r²SCAN single point (42 atoms, 3×3×3 k-mesh, spin-polarised): 28 s on 16 vCPUs (Intel Xeon)"}, {"method": "r²SCAN", "program": "VASP 6.6.1", "values": {"volume": 15.62, "a": 10.109, "c": 7.411}}, {"method": "r²SCAN+D3", "program": "our DFT code", "values": {"volume": 15.43, "a": 10.062, "c": 7.39}, "vCPU_hours": 0.74, "longest_run": "Our DFT code, r²SCAN+D3 single point (42 atoms, 3×3×3 k-mesh, spin-polarised): 38 s on 16 vCPUs (AMD EPYC)"}, {"method": "r²SCAN+D4", "program": "our DFT code", "values": {"volume": 15.45, "a": 10.068, "c": 7.394}, "vCPU_hours": 0.7, "longest_run": "Our DFT code, r²SCAN+D4 relaxation (42 atoms, 3×3×3 k-mesh, 7 steps): 46 s on 16 vCPUs (Intel Xeon)"}, {"method": "r²SCAN+rVV10", "program": "our DFT code", "values": {"volume": 15.41, "a": 10.055, "c": 7.39}, "vCPU_hours": 0.56, "longest_run": "Our DFT code, r²SCAN+rVV10 single point (42 atoms, 3×3×3 k-mesh, spin-polarised): 41 s on 16 vCPUs (Intel Xeon)"}, {"method": "SCAN", "program": "VASP 6.6.1", "values": {"volume": 15.52, "a": 10.089, "c": 7.395}}], "hybrid functionals": [{"method": "B3LYP", "program": "our DFT code", "values": {"volume": 16.19, "a": 10.239, "c": 7.488}, "vCPU_hours": 8.2, "longest_run": "Our DFT code, B3LYP relaxation (42 atoms, 12 k-points, 8 steps): 23 min on 16 vCPUs (Intel Xeon)"}, {"method": "HSE06", "program": "our DFT code", "values": {"volume": 15.64, "a": 10.115, "c": 7.415}, "vCPU_hours": 4.4, "longest_run": "Our DFT code, HSE06 relaxation (42 atoms, 12 k-points, 6 steps): 11 min on 16 vCPUs (AMD EPYC)"}, {"method": "HSE06+D3", "program": "our DFT code", "values": {"volume": 15.17, "a": 10.009, "c": 7.345}, "vCPU_hours": 5.9, "longest_run": "Our DFT code, HSE06+D3 relaxation (42 atoms, 12 k-points, 8 steps): 15 min on 16 vCPUs (AMD EPYC)"}, {"method": "HSEsol", "program": "our DFT code", "values": {"volume": 15.19, "a": 10.008, "c": 7.354}, "vCPU_hours": 5.3, "longest_run": "Our DFT code, HSEsol relaxation (42 atoms, 12 k-points, 8 steps): 15 min on 16 vCPUs (AMD EPYC)"}, {"method": "PBE0", "program": "our DFT code", "values": {"volume": 15.62, "a": 10.11, "c": 7.413}, "vCPU_hours": 7.8, "longest_run": "Our DFT code, PBE0 relaxation (42 atoms, 12 k-points, 6 steps): 18 min on 16 vCPUs (Intel Xeon)"}, {"method": "r²SCAN0", "program": "our DFT code", "values": {"volume": 15.4, "a": 10.05, "c": 7.393}, "vCPU_hours": 5.0, "longest_run": "Our DFT code, r²SCAN0 relaxation (42 atoms, 12 k-points, 8 steps): 13 min on 16 vCPUs (AMD EPYC)"}, {"method": "r²SCANh", "program": "our DFT code", "values": {"volume": 15.52, "a": 10.081, "c": 7.406}, "vCPU_hours": 3.7, "longest_run": "Our DFT code, r²SCANh relaxation (42 atoms, 12 k-points, 6 steps): 9.8 min on 16 vCPUs (AMD EPYC)"}]}, "without_a_value": [{"methods": ["HSE06 in VASP"], "why": "Our set-up doesn't run it."}, {"methods": ["r²SCAN in ABINIT"], "why": "Our set-up doesn't run it."}, {"methods": ["r²SCAN-L in VASP"], "why": "Our set-up doesn't run it."}, {"methods": ["OFR2 in VASP"], "why": "Our set-up doesn't run it."}], "notes_on_the_results": {"notes": ["The starting structure is a measured one, from a paper's table, with 42 atoms in the primitive cell."]}}